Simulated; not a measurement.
{"formula": "Mg2SiO4", "space_group": "Imma", "property": "point defect", "of": {"defect": "Mg vacancy", "site": ["Mg", "4a", 0, 0, 0]}, "method": {"name": "r²SCAN supercell at one k-point, searched from several starting structures in PBEsol, corrected for its size, and set against HSE06's band edges", "program": "VASP 6.6.1, with our DFT code for the band edges and the permittivity, and pydefect 0.10.1 for the correction", "known_error": "This sort of defect wasn't checked systematically, but donors' levels deeper than 0.1 eV were 0.4 eV from measured ones on average, and anion vacancies' 0.6 eV, and localised holes were up to 0.8 eV too deep; formation energies were 0.5 eV off for Schottky and Frenkel pairs, nearly all in halides, and a like calculation of neutral oxygen vacancies was 0.8 eV off."}, "notes": ["At a charge of 0 or above, the vacancy's holes can bond the anions around it in many ways. So further starting structures brought those anions together, or moved one towards the empty site. The most promising new structures, if any, were also relaxed in r²SCAN, and count where it finds them clearly lower. A still lower one isn't ruled out.", "The remaining notes are on the crystal's structure and ground state.", "The measured crystal that matches it was made under high pressure, and may be only metastable at normal pressure.", "A real form can lie above another if it is made at high pressure or temperature. DFT can also misrank two forms, as r²SCAN puts rutile above anatase, and hcp Co above bcc.", "The gap in r²SCAN is typically 20 to 30% too narrow, by our tests."], "caution": "Some of these results are doubtful; see the notes after them.", "structure": {"cell": {"a": 5.7, "b": 11.439, "c": 8.248}, "sites": [["Mg", "4a", 0, 0, 0], ["Mg", "4e", 0, 0.25, 0.0289], ["Mg", "8g", 0.25, 0.6275, 0.25], ["Si", "8h", 0, 0.1198, 0.3831], ["O", "4e", 0, 0.25, 0.2828], ["O", "4e", 0, 0.25, 0.7826], ["O", "8h", 0, 0.0098, 0.2553], ["O", "16j", 0.239, 0.1227, 0.4926]], "relaxed_in": "r²SCAN", "starting_structure": "a measured one from the Crystallography Open Database"}, "values": {"host_band_gap_eV": 6.63, "stable_charges": [0, -1, -2], "further_charges_may_be_stable": true, "transition_levels": [{"charges": "0/-1", "above_valence_band_eV": null, "below_conduction_band_eV": null}, {"charges": "-1/-2", "above_valence_band_eV": 2.19, "below_conduction_band_eV": 4.44, "kind": "hole localised at the defect"}], "formation_energy_with_fermi_level_at_valence_band_top_eV": {"+2": 4.98, "0": null, "-1": 5.07, "-2": 7.26}, "formation_energy_with_fermi_level_in_mid_gap_eV": 0.63, "growth_for_these_energies": {"favours_the_defect": "most", "chemical_potentials_from_elements_at_0_K_eV": {"Mg": -4.8}, "in_equilibrium_with": ["the phases into which the crystal would decompose, in its place", "solid Mg₁₄Si₅O₂₄", "solid MgSiO₃ from the Materials Project", "solid Mg₃₂Si₁₆O₆₃(O₂)"]}, "opposite_growth": {"chemical_potentials_from_elements_at_0_K_eV": {"Mg": -2.67}, "in_equilibrium_with": ["the phases into which the crystal would decompose, in its place", "solid Mg₁₄Si₅O₂₄", "solid MgSiO₃ from the Materials Project", "solid Mg₃₂Si₁₆O₆₃"], "adds_to_formation_energy_eV": 2.13}, "unpaired_electrons": {"-1": 1, "-2": 0}, "capture_of_a_carrier": {"charge_before": -1, "captures": "electron", "zero_phonon_line_eV": 4.44, "relaxation_energy_eV": 1.31, "mean_phonon_energy_meV": 85, "huang_rhys_factor": 15.5, "classical_barrier_to_nonradiative_capture_eV": 1.88, "emission_peak_if_radiative_eV": 3.13, "emission_width_at_300_K_eV": 0.81}}, "ground_state": {"method": "r²SCAN", "program": "our DFT code", "energy_above_hull_meV_per_atom": 38, "magnetic_order": "none"}, "notes_on_the_results": {"notes": ["Charges from +4 to −2 were calculated, in a supercell of 112 atoms whose images lie 10.0 Å apart. There, at one mean-value k-point, away from Γ, VASP relaxed 37 defect structures with PBEsol, and then, with r²SCAN, the best at each charge that the defect held. A relaxation stops, often at its first step in the second functional, once it is predicted to gain under 4 meV more in the first or 8 meV in the second, and that gain is counted. One that runs out of steps may have up to 50 meV left. The size correction (after Kumagai and Oba) uses a static permittivity of 7.4 to 7.9 by axis. Of three sites it is on the one that is lowest at a charge of −2, by 0.70 and 0.71 eV in PBEsol. Its other charges were started only there, and on another site its levels may differ.", "Aligned by the mean electrostatic potential, HSE06's valence-band top lies 0.90 eV below r²SCAN's, and its conduction-band bottom 0.18 eV above r²SCAN's, whose gap is 5.56 eV with the supercell's settings. Unless it is said below, a deep level stays put while those edges move, so its depth changes by that edge's shift.", "The level (0/−1) isn't given: a further hole may well be held like the one before it, but this method can't show how deeply. At the level (−1/−2) the hole is localised on a single O (one with 2 Mg and 1 Si neighbours). Its energy is taken from the orbital that it empties, in the distorted cell with that orbital filled, since r²SCAN would spread it out, and moves with the valence-band top from r²SCAN to HSE06. It isn't known whether the defect can turn positive.", "At a charge of −2, its 6 nearest O (at first 2.05 to 2.11 Å away) move about 0.1 Å outwards. At a charge of −1 the defect has the localised hole. 80% of its orbital is on one O. The O's bond to Si, of 1.59 Å, lengthens by 0.10 Å, and its 2 bonds to Mg, of 2.01 Å, lengthen by 0.16 Å.", "At a charge of +2 it or the atoms near it can rearrange, but the best such structure that was found misses being stable by 0.16 eV where it comes nearest: one O atom nearby moves 1.9 Å, into the empty site, and then has 2 O at 1.45 to 1.53 Å.", "These energies put the crystal 11 meV per atom above its competing phases of other formulas, which is within the functional's error, so it is taken as level with them, which narrows the chemical potentials' range or fixes them.", "At a charge of −1 the defect can capture an electron from the conduction-band bottom, which frees 4.44 eV. The atoms then move, by 1.4 amu^½ Å in mass-weighted distance, and give 1.31 eV to phonons, so the emission peaks at 3.13 eV. Of that relaxation, 0.37 eV is the correction for the cell's size, mostly for the ions' polarisation beyond it. The motion and its forces are only those within the cell. By the forces that set off that motion, the phonons' mean energy is 85 meV, and so the Huang–Rhys factor is 15. That makes the band 0.78 eV wide at half its height in the cold, and 0.81 eV at 300 K. The two states' parabolas cross 1.9 eV up, which is the classical barrier to capture without light. Any error in HSE06's gap passes into these energies. Stiff modes rule the phonons' mean energy, so the Huang–Rhys factor is a lower bound. In our tests in GaN, this method's emission peaks were 0.15 to 0.9 eV too low.", "These further numbers aren't settled. A state at a charge of 0 isn't counted, since this method can't put a further, loosely held hole on the same footing as the trapped first one. If it is counted, then by r²SCAN's own states, at +4, +3, +2, +1, 0, −1 and −2, without the trapped one, (0/−1) lies 0.96 eV above the valence-band top.", "With the Fermi level at the valence-band top, Si on Mg's site and a distant vacancy of Si together cost 2.4 eV less, so there this vacancy may turn into such a pair. By this method a hole also traps itself in the perfect crystal, by 1.04 eV, so no more than the rest of its depth binds it to the defect.", "These numbers aren't settled, and are only for information. With the Fermi level at the valence-band top, the formation energy came out at 4.82 eV or less at a charge of 0. A bound isn't a run's energy, but that of the next charge with a weakly bound carrier added.", "With the Fermi level at the valence-band top, the formation energy is 5.62 eV at a charge of +1. By these runs that charge is never stable, and in a larger cell the defect may not keep it.", "O₂ is taken as no richer than at 1000 K and 1 bar, and all else is at 0 K. With the Fermi level less than 3.00 eV below the conduction-band bottom its energy is below zero, so it would form until it had pushed the Fermi level back.", "Only the nearest neighbours are listed, so longer bonds may be left out. HSE06 often makes so wide a gap too narrow, by a few tenths of an eV or, in the widest, by over 2 eV, so levels may lie further from one edge or both than is given, and one just inside the true gap may be missed. The edges' error also passes into the formation energies of charged states, and of those with a shallow or localised carrier.", "The remaining notes are on the crystal's structure and ground state.", "The crystal lies 38 meV per atom above another structure of this formula, a measured one (COD 9014297) in space group Pnma."]}, "run_times": {"this_property": ["Our DFT code, r²SCAN single point (28 atoms, 32 k-points): 9 s on 4 vCPUs (Intel Xeon 6975P-C).", "Our DFT code, HSE06 single point (28 atoms, 32 k-points): 71 s on 16 vCPUs (AMD EPYC).", "Our DFT code, r²SCAN single point with band energies (28 atoms, 75 k-points, bands at 4 k-points): 12 s on 4 vCPUs (Intel Xeon 6975P-C).", "Our DFT code, r²SCAN DFPT Γ-point phonons, permittivity and Born charges with their ground state (28 atoms, 32 k-points, further k-points of its own for the field's response): 82 s on 4 vCPUs (AMD EPYC 9R05).", "pydefect, finite-size charge corrections, 43 runs: 2 to 7 s each on 4 vCPUs, summing to 2.0 min.", "Its runs, timed or not, include those on the perfect crystal, and any on an element, but not those behind its hull of competing phases."]}}